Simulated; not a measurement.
{"formula": "Sn4As3P", "space_group": "P4/mmm", "property": "plasma frequency and Fermi velocity", "method": {"name": "r²SCAN", "program": "The DFT code and BoltzTraP2 26.3.1", "known_error": "In our tests on 28 metals, its plasma frequencies missed the measured ones by 13% in the median and were mostly too high, most of all in the magnets Fe and FeSn, at 1.7 and 2.6 times the measured."}, "notes": ["BoltzTraP2 interpolated the bands from 1734 irreducible k-points. The sums over the Fermi surface are at 300 K, without spin–orbit coupling. The plasma frequency is Drude's, unscreened. All electrons are taken to have one mean free path λ, which isn't calculated. Correlations that make electrons heavier are left out."], "structure": {"cell": {"a": 4.034, "c": 11.42}, "sites": [["Sn", "1a", 0, 0, 0], ["Sn", "1b", 0, 0, 0.5], ["Sn", "2h", 0.5, 0.5, 0.2563], ["As", "1c", 0.5, 0.5, 0], ["As", "2g", 0, 0, 0.2513], ["P", "1d", 0.5, 0.5, 0.5]], "relaxed_in": "r²SCAN", "starting_structure": "a calculated one from the Alexandria database"}, "values": {"plasma_frequency_eV": 8.57, "rms_fermi_velocity_1e5_m_per_s": 14.3, "resistivity_times_mean_free_path_1e-16_ohm_m2": 9.78, "lowest_plasma_frequency_eV": 8.56, "highest_plasma_frequency_eV": 8.57, "resistivity_times_mean_free_path_along_best_axis_1e-16_ohm_m2": 9.7, "resistivity_times_mean_free_path_along_worst_axis_1e-16_ohm_m2": 9.94}, "ground_state": {"method": "r²SCAN", "program": "dft", "energy_above_hull_meV_per_atom": 37, "magnetic_order": "none"}, "notes_on_the_results": {"notes": ["The plasma frequency is 8.56 eV in the ab plane and 8.57 along c, with a root mean square of 8.57. On their own k-mesh, these sums have 0.32 states per eV and atom at the Fermi level.", "The resistivity times λ is 9.70 × 10⁻¹⁶ Ω m² in the ab plane and 9.94 along c, with a harmonic mean of 9.78."]}, "run_times": {"this_property": ["r²SCAN single point with band energies, 2 runs (8 atoms, 256 k-points): 15 s (bands at 50 k-points) and 17 s (bands at 115 k-points) on 4 vCPUs (AMD EPYC).", "r²SCAN single point with band energies, 7 runs (8 atoms, 256 k-points): from 8 s (bands at 320 k-points) to 23 s (bands at 1,734 k-points) on 16 vCPUs (AMD EPYC), summing to 93 s.", "BoltzTraP2, band interpolation and Boltzmann transport, 5 runs (8 atoms, 4 bands): from 12 s (50 irreducible k-points) to 36 s (1,734 irreducible k-points) on 4 vCPUs (AMD EPYC), summing to 89 s.", "Together these used 33 vCPU-minutes."]}}